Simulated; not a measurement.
{"formula": "AgAuZn4", "space_group": "F-43m", "property": "orbital make-up of the electronic states", "method": {"name": "r²SCAN, with Löwdin's projections of the states", "program": "our DFT code", "known_error": "In our tests on 61 crystals, our DFT code and VASP agreed within 0.05 eV on a centre and 1 point on a share nine times in ten, but another choice of orbitals often changes a share by 10 to 60% of itself, and typically moves a centre by 0.1 eV, or by 0.3 for an early metal's d and 0.7 for a metal's p."}, "notes": ["Our DFT code projects the states on free atoms' orbitals, made orthogonal by Löwdin's method, and our own script averages over energy, so counts and shares are approximate.", "A shell's centre is the mean energy of the middle 80% of its filled states, over all its element's atoms, and its marks are the means around their 10% and 90% points. Its count includes its share of the bonds, so a formally empty shell has one too.", "In our tests against measurement (in arXiv:1505.05245 and arXiv:2007.11150), r²SCAN put the d states of Zn and Cd 1.6 to 3.2 eV too high.", "Energies are from the Fermi level, and states are counted down to −12 eV, or −17 for Zn 3d. A shell may have gaps between its marks, so its centre is a mean and needn't be a level. Weight in a distant band can pull a mark far out, and the centre too.", "Densities of states are of both spins, and are converged to about 5%, except beside narrow peaks and in dips. Those at the Fermi level are averaged over about 0.1 eV, so beside a steep edge they take in its tail.", "These states are calculated without spin–orbit coupling, which would split Au 5d."], "caution": "Some of these results are doubtful; see the notes after them.", "values": {"filled_shells": {"Ag 4d": {"electrons_per_atom": 9.9, "centre_eV": -5.09, "lower_mark_eV": -6.3, "upper_mark_eV": -4.0}, "Au 5d": {"electrons_per_atom": 9.8, "centre_eV": -4.85, "lower_mark_eV": -6.4, "upper_mark_eV": -3.6}, "Zn 3d": {"electrons_per_atom": 10.0, "centre_eV": -8.14, "lower_mark_eV": -8.8, "upper_mark_eV": -7.4}}, "states_at_the_fermi_level_per_eV_per_atom": 0.16, "mean_states_per_eV_per_atom_in_ranges_from_the_fermi_level": {"−1.5 to 0 eV": 0.25, "−0.3 to 0 eV": 0.17, "0 to 0.3 eV": 0.15, "0 to 1.5 eV": 0.19}, "shares_at_the_fermi_level_percent": {"Au 5d": 5, "Ag 4d": 3, "Zn 3d": 2, "the rest": 91}, "states_at_the_fermi_level_per_eV_per_atom_of_its_element": {"Ag 4d": 0.026, "Au 5d": 0.047, "Zn 3d": 0.004}}, "structure": {"cell": {"a": 7.094}, "sites": [["Ag", "4a", 0, 0, 0], ["Au", "4c", 0.25, 0.25, 0.25], ["Zn", "16e", 0.625, 0.625, 0.625]], "relaxed_in": "r²SCAN", "starting_structure": "a calculated one from the Alexandria database"}, "ground_state": {"method": "r²SCAN", "program": "our DFT code", "energy_above_hull_meV_per_atom": 45, "magnetic_order": "none"}, "notes_on_the_results": {"notes": ["Within 1.5 eV of the Fermi level the density of states, per eV and atom and averaged over about 0.1 eV, is highest (0.39) at +1.25 eV. Within 1.5 eV of the Fermi level it is lowest (0.10) at +0.65 eV.", "The rest of the states lies in shells that aren't named, such as most elements' outer s, or in no orbital, as between the atoms. At the Fermi level it is so large that the named shells are a poor description. Most metals' empty p shells aren't projected on, so their neighbours' counts and shares take in part of that weight."]}, "run_times": {"this_property": ["Our DFT code, r²SCAN single point with density of states (6 atoms, 9×9×9 k-mesh, 16×16×16 k-mesh for the density of states): 38 s on 4 vCPUs (Intel Xeon)."]}}